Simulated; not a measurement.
{"material": "amorphous SiO₂/largely crystalline HfO₂ with an oxide layer of 75% Eu and 25% U", "family": "dipole layers between amorphous silica and largely crystalline hafnia", "design": {"dopant": "Eu", "codopant": "U", "share": 25}, "added_cations_1e14_per_cm2": {"Eu": 5.44, "U": 1.81}, "method": "Learned potentials made this structure. NEP89 quenched the two films, and PET-MAD relaxed them, and then, with every mass set to 25 u, melted the middle of the stack at 5000 K, held it at 3200 K for 4.5 ps, cooled it to 1400 K in 9 ps and then to 100 K, and relaxed it. r²SCAN in VASP at 420 eV (PAW, Γ point, dipole correction) then relaxed it for up to 12 steps, towards 0.12 eV/Å. Atoms tagged 0 stayed where the potentials put them, and those tagged 2 moved as one body. A threshold shift is the vacuum step of a blank, which is the same stack with a layer of HfO₂, less this stack's. The learned potential is poor for open 4f shells, so it melted Y in place of Eu, and only the DFT relaxation tells the two apart. There Eu is trivalent, with its 4f electrons held in the core, so their levels are left out of the gap. Our DFT code has no PAW file of Eu, Gd or Yb with 4f in the core, so VASP calculated these cells. The undoped ones are our DFT code's.", "check_against_measurements": "This method missed its check: for six elements, differences between mean shifts were 0.32 V off, where 0.25 was allowed and predicting no change gives 0.44. That supports a large change's direction, and not its size. The other quantities are unchecked. No measured shift was compared for Eu. No measured shift was compared for U.", "limits": "There is no silicon channel, gate metal or fixed charge, and the layer was put at the interface by hand. The potentials have no explicit long-range electrostatics. PET-MAD's energies favour large dipoles more than r²SCAN's do, so it probably exaggerates differences between layers. The slab's free faces can set its gap. The melt's height is fixed by an assumed volume for each oxide, which the added thickness mostly repeats.", "note": "This is one small glass. Its step scatters from glass to glass by 0.6 to 1.2 V, depending on the layer, so only the mean of many is a prediction. A state's shares are of its weight inside VASP's PAW spheres, and another division would give other shares.", "zero_of_the_shifts": "The blank only adds HfO₂ to HfO₂, which should shift nothing, yet its vacuum step lies 0.26 ± 0.05 V from that of the stack with no layer, for an unknown cause. So the zero of these shifts is unsure by about that much, and those from the blank were mostly more negative than the measured ones.", "threshold_shift_of_all_cells_V": {"mean": -0.337, "standard_error": 0.071, "cells": 123, "mean_from_the_stack_with_no_layer": -0.099}, "r2SCAN": {"vacuum_step_hafnia_less_silica_eV": -1.466, "slab_gap_eV": 1.956, "highest_filled_state_shares": {"Si": 0.0, "O": 0.84, "Hf": 0.01, "Eu": 0.03, "U": 0.13}, "lowest_empty_state_shares": {"Si": 0.0, "O": 0.05, "Hf": 0.01, "Eu": 0.0, "U": 0.94}, "threshold_shift_V": -0.626, "largest_force_left_eV_per_angstrom": 0.167, "dopants": {"Eu": {"effective_coordination_number": 5.89, "oxygen_bond_angstrom": 2.334, "share_of_its_oxygens_on_Si": 0.39, "share_of_its_oxygens_on_Hf": 0.55}, "U": {"effective_coordination_number": 4.38, "oxygen_bond_angstrom": 1.999, "share_of_its_oxygens_on_Si": 0.2, "share_of_its_oxygens_on_Hf": 0.3}}, "Si_O_Si_bridges": 42, "oxygens_on_one_Si": 12, "O_O_bonds": 0}, "structure_from_the_learned_potentials": {"cell_angstrom": [10.5, 10.5, 30.0], "elements": "Si O Si Si Si O O O O Si O O Si O O O O O Si O O Si O O Si Si O Si O Si O O O O Si O O Si O Si O O O Si Si O Si Si Si O Si O O O Si O O O O O O O O Si O O O O O Si O O O Hf Hf Hf Hf Hf Hf O Hf O Hf O O O O O Hf Hf O O O O Hf O O O Hf O O O O O Hf O O O O Hf Hf Hf Hf O O O O O O O O Hf O Hf O O O Hf O O O O Hf O O O O Hf O Hf O O Hf O O O Eu Eu O O U Eu O O Eu O O O U O O O O Eu O Eu O", "tags": "11110110001110111110001100100110001001000111100100111100011001000011011112122121111121212221122221111212121121221211221111211221112211222222122211111111111111111111111", "positions_angstrom": [[2.179, 5.931, 14.912], [8.756, 0.026, 12.352], [8.125, 9.044, 12.104], [2.667, 7.891, 9.573], [8.864, 7.868, 6.572], [1.527, 3.432, 16.501], [9.233, 3.709, 10.449], [5.533, 2.681, 6.91], [7.373, 4.471, 6.27], [2.384, 2.802, 9.125], [3.925, 9.0, 12.658], [10.208, 2.14, 12.127], [5.817, 5.944, 11.352], [10.433, 10.126, 8.8], [3.217, 9.412, 9.501], [8.755, 1.2, 10.02], [8.308, 8.717, 10.483], [3.231, 1.61, 9.871], [7.802, 7.451, 9.63], [9.747, 3.645, 5.621], [7.304, 3.575, 8.714], [9.928, 2.061, 6.001], [6.946, 5.111, 12.216], [2.407, 2.567, 13.817], [4.35, 5.27, 9.03], [6.373, 3.944, 7.42], [2.37, 7.523, 11.139], [0.784, 9.171, 7.788], [3.167, 4.187, 8.91], [8.029, 7.61, 16.107], [0.464, 4.715, 12.17], [6.188, 0.344, 5.891], [8.029, 0.079, 7.736], [1.421, 7.861, 8.474], [0.131, 3.494, 11.245], [2.064, 2.247, 7.662], [4.922, 0.519, 8.243], [7.264, 3.69, 13.076], [10.311, 8.581, 6.651], [8.949, 4.845, 6.402], [3.718, 6.763, 9.109], [2.147, 6.379, 16.519], [3.382, 4.828, 15.009], [8.562, 4.505, 9.26], [4.113, 0.269, 9.618], [1.906, 10.106, 7.105], [2.13, 1.106, 6.528], [8.767, 1.456, 11.626], [5.07, 1.144, 6.743], [5.334, 5.141, 7.761], [5.17, 10.028, 12.367], [6.556, 9.176, 12.543], [5.155, 0.006, 10.803], [8.431, 5.983, 9.925], [7.746, 10.481, 6.13], [3.649, 1.097, 5.945], [9.071, 6.394, 5.897], [5.144, 4.85, 10.372], [6.096, 3.515, 14.197], [9.815, 1.931, 7.63], [0.899, 1.515, 5.53], [4.966, 0.798, 13.29], [9.45, 4.824, 7.959], [9.256, 0.728, 8.569], [8.181, 7.773, 8.057], [7.981, 8.925, 5.691], [5.368, 5.709, 17.14], [7.513, 2.389, 12.12], [8.751, 1.072, 5.413], [3.354, 7.512, 12.46], [6.327, 7.138, 10.327], [1.144, 3.079, 10.077], [0.178, 8.928, 18.698], [7.072, 9.223, 24.157], [3.632, 4.832, 17.061], [8.822, 6.639, 23.058], [5.32, 1.387, 23.056], [3.553, 5.021, 20.512], [5.32, 6.637, 23.06], [6.161, 0.677, 18.663], [7.01, 4.874, 20.454], [8.802, 3.877, 17.131], [8.935, 2.64, 18.789], [4.943, 3.087, 16.879], [1.819, 0.018, 24.527], [0.241, 3.702, 18.861], [0.075, 5.23, 22.579], [1.867, 6.441, 20.941], [0.071, 9.226, 24.158], [1.82, 6.637, 23.063], [0.068, 10.48, 22.574], [1.836, 9.156, 20.683], [1.829, 3.841, 20.82], [3.569, 10.475, 22.572], [0.071, 3.974, 24.16], [7.072, 2.5, 22.768], [1.818, 2.824, 24.584], [3.348, 6.19, 18.834], [8.938, 7.56, 19.29], [1.675, 1.175, 20.948], [8.983, 6.383, 20.972], [8.822, 8.075, 24.585], [3.5, 8.808, 18.773], [5.32, 0.016, 24.529], [7.049, 10.284, 20.431], [0.072, 7.756, 22.768], [8.663, 9.15, 15.878], [8.503, 0.979, 17.531], [8.819, 0.016, 24.533], [3.716, 10.154, 20.387], [8.822, 1.388, 23.058], [3.571, 9.224, 24.157], [0.042, 10.297, 20.413], [1.821, 8.077, 24.587], [5.342, 1.119, 20.923], [6.505, 8.101, 16.591], [7.073, 10.474, 22.573], [3.57, 7.75, 22.771], [5.453, 9.054, 20.447], [7.55, 9.098, 18.653], [3.364, 3.682, 18.807], [5.125, 2.437, 18.98], [0.07, 2.508, 22.765], [1.812, 2.386, 19.35], [0.212, 6.334, 18.997], [7.072, 7.75, 22.769], [8.818, 5.266, 24.53], [1.877, 7.717, 19.278], [8.774, 1.152, 20.615], [7.267, 6.33, 19.116], [5.321, 2.824, 24.582], [3.567, 5.223, 22.576], [0.098, 4.978, 20.54], [5.252, 6.287, 20.861], [7.068, 5.224, 22.574], [3.57, 2.501, 22.769], [5.319, 5.265, 24.532], [3.57, 3.972, 24.16], [8.822, 2.825, 24.586], [1.818, 1.389, 23.054], [6.992, 3.319, 18.905], [5.321, 8.075, 24.583], [7.071, 3.972, 24.158], [1.821, 5.267, 24.539], [8.887, 9.089, 20.697], [9.708, 1.743, 15.401], [9.481, 5.907, 13.312], [10.402, 10.418, 16.836], [4.642, 6.524, 12.296], [9.047, 7.036, 17.243], [6.958, 10.207, 16.971], [4.465, 2.193, 14.742], [8.901, 7.9, 12.877], [5.856, 0.641, 15.79], [6.942, 4.469, 16.139], [3.443, 1.138, 19.009], [8.847, 3.893, 20.505], [0.267, 1.121, 18.751], [0.796, 2.414, 14.736], [1.5, 0.684, 15.648], [2.478, 7.031, 13.749], [7.913, 6.363, 15.105], [8.581, 4.019, 13.936], [5.333, 7.397, 18.741], [5.209, 3.795, 20.54], [0.058, 5.166, 17.022], [0.608, 5.437, 14.787]]}, "structure_after_r2SCAN": {"cell_angstrom": [10.5, 10.5, 30.0], "elements": "Si O Si Si Si O O O O Si O O Si O O O O O Si O O Si O O Si Si O Si O Si O O O O Si O O Si O Si O O O Si Si O Si Si Si O Si O O O Si O O O O O O O O Si O O O O O Si O O O Hf Hf Hf Hf Hf Hf O Hf O Hf O O O O O Hf Hf O O O O Hf O O O Hf O O O O O Hf O O O O Hf Hf Hf Hf O O O O O O O O Hf O Hf O O O Hf O O O O Hf O O O O Hf O Hf O O Hf O O O Eu Eu O O U Eu O O Eu O O O U O O O O Eu O Eu O", "tags": "11110110001110111110001100100110001001000111100100111100011001000011011112122121111121212221122221111212121121221211221111211221112211222222122211111111111111111111111", "positions_angstrom": [[2.186, 5.964, 14.791], [8.728, 0.126, 12.353], [8.115, 9.142, 12.11], [2.678, 7.91, 9.546], [8.864, 7.868, 6.572], [1.467, 3.51, 16.368], [9.216, 3.742, 10.452], [5.533, 2.681, 6.91], [7.373, 4.471, 6.27], [2.384, 2.802, 9.125], [3.918, 9.076, 12.63], [10.196, 2.218, 12.12], [5.805, 5.995, 11.327], [10.433, 10.126, 8.8], [3.24, 9.423, 9.482], [8.765, 1.234, 10.009], [8.291, 8.748, 10.502], [3.228, 1.619, 9.884], [7.806, 7.487, 9.627], [9.747, 3.645, 5.621], [7.304, 3.575, 8.714], [9.928, 2.061, 6.001], [6.954, 5.188, 12.197], [2.292, 2.848, 13.573], [4.35, 5.27, 9.03], [6.373, 3.944, 7.42], [2.363, 7.576, 11.113], [0.784, 9.171, 7.788], [3.167, 4.187, 8.91], [8.066, 7.807, 15.947], [0.522, 4.788, 12.046], [6.188, 0.344, 5.891], [8.029, 0.079, 7.736], [1.421, 7.861, 8.474], [0.147, 3.536, 11.188], [2.064, 2.247, 7.662], [4.922, 0.519, 8.243], [7.232, 3.739, 13.033], [10.311, 8.581, 6.651], [8.949, 4.845, 6.402], [3.718, 6.763, 9.109], [2.142, 6.469, 16.373], [3.413, 4.893, 14.936], [8.549, 4.532, 9.256], [4.122, 0.286, 9.619], [1.906, 10.106, 7.105], [2.13, 1.106, 6.528], [8.753, 1.536, 11.598], [5.07, 1.144, 6.743], [5.334, 5.141, 7.761], [5.168, 10.105, 12.371], [6.551, 9.247, 12.57], [5.174, 0.049, 10.8], [8.447, 6.016, 9.942], [7.746, 10.481, 6.13], [3.649, 1.097, 5.945], [9.071, 6.394, 5.897], [5.143, 4.868, 10.38], [6.053, 3.556, 14.128], [9.815, 1.931, 7.63], [0.899, 1.515, 5.53], [4.956, 0.878, 13.285], [9.45, 4.824, 7.959], [9.256, 0.728, 8.569], [8.181, 7.773, 8.057], [7.981, 8.925, 5.691], [5.362, 5.939, 17.013], [7.488, 2.462, 12.061], [8.751, 1.072, 5.413], [3.357, 7.592, 12.414], [6.322, 7.164, 10.286], [1.105, 3.05, 10.021], [0.186, 9.124, 18.606], [7.089, 9.451, 24.001], [3.661, 5.049, 16.99], [8.839, 6.867, 22.902], [5.336, 1.616, 22.9], [3.56, 5.242, 20.378], [5.337, 6.865, 22.903], [6.179, 0.872, 18.498], [7.008, 5.052, 20.329], [8.805, 3.944, 17.032], [8.96, 2.813, 18.734], [4.959, 3.3, 16.812], [1.836, 0.246, 24.371], [0.241, 3.899, 18.767], [0.092, 5.459, 22.423], [1.882, 6.655, 20.812], [0.088, 9.454, 24.002], [1.837, 6.866, 22.907], [0.084, 10.708, 22.418], [1.82, 9.372, 20.586], [1.846, 4.067, 20.685], [3.586, 10.703, 22.416], [0.088, 4.202, 24.004], [7.089, 2.728, 22.612], [1.835, 3.052, 24.427], [3.33, 6.408, 18.703], [8.929, 7.775, 19.168], [1.703, 1.388, 20.806], [9.018, 6.619, 20.837], [8.839, 8.303, 24.429], [3.459, 9.044, 18.682], [5.337, 0.244, 24.372], [7.036, 10.483, 20.293], [0.089, 7.984, 22.612], [8.701, 9.356, 15.731], [8.554, 1.067, 17.496], [8.836, 0.245, 24.376], [3.685, 10.385, 20.271], [8.839, 1.616, 22.902], [3.588, 9.452, 24.0], [0.055, 10.506, 20.284], [1.837, 8.306, 24.43], [5.361, 1.36, 20.761], [6.545, 8.334, 16.384], [7.09, 10.702, 22.416], [3.587, 7.978, 22.614], [5.42, 9.314, 20.383], [7.426, 9.207, 18.575], [3.373, 3.892, 18.692], [5.135, 2.628, 18.878], [0.087, 2.736, 22.609], [1.828, 2.615, 19.229], [0.22, 6.553, 18.882], [7.088, 7.978, 22.613], [8.834, 5.494, 24.374], [1.871, 7.929, 19.194], [8.784, 1.374, 20.481], [7.319, 6.459, 18.973], [5.338, 3.052, 24.426], [3.584, 5.451, 22.42], [0.109, 5.2, 20.412], [5.272, 6.498, 20.715], [7.085, 5.452, 22.418], [3.587, 2.729, 22.613], [5.336, 5.493, 24.376], [3.586, 4.2, 24.004], [8.839, 3.053, 24.429], [1.835, 1.618, 22.898], [7.011, 3.469, 18.824], [5.338, 8.303, 24.427], [7.088, 4.2, 24.002], [1.837, 5.495, 24.383], [8.885, 9.327, 20.538], [9.712, 1.795, 15.283], [9.453, 5.984, 13.131], [10.545, 10.588, 16.668], [4.644, 6.601, 12.266], [9.059, 7.288, 17.134], [7.007, 10.428, 16.818], [4.267, 2.314, 14.704], [8.938, 8.061, 12.915], [5.557, 0.67, 15.885], [6.915, 4.584, 16.055], [3.451, 1.36, 18.891], [8.859, 4.12, 20.382], [0.309, 1.322, 18.63], [0.726, 2.646, 14.567], [1.617, 0.973, 15.366], [2.468, 7.109, 13.685], [7.99, 6.491, 15.026], [8.554, 4.073, 13.896], [5.375, 7.662, 18.622], [5.203, 4.018, 20.399], [-0.0, 5.358, 16.904], [0.629, 5.432, 14.633]]}, "run_times": ["melt and quench of 2 cells with the learned potential PET-MAD, 64 runs (167 atoms): 3,577 to 6,317 s each on 4 vCPUs (AMD EPYC, Intel Xeon).", "r²SCAN relaxation in VASP, 128 runs (167 atoms): 1,064 to 16,756 s each on 16 vCPUs (AMD EPYC, Intel Xeon).", "HSE06 single point in VASP, 4 runs (167 atoms): 1,799 to 2,546 s each on 16 vCPUs (AMD EPYC)."]}